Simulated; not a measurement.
{"formula": "NaNiIrO4", "space_group": "Imma", "property": "relaxed structure and formation energy", "method": {"name": "r²SCAN+U (U = 2.4 eV on Ni)", "program": "The DFT code, and the DFT code for spin–orbit coupling, in r²SCAN's locally collinear form", "known_error": "On oxides and halides with a U in our tests, it missed measured formation enthalpies by 0.03 eV per atom and volumes by 1% on average. Its competing phases and elements may have used any of our builds. Put on one zero, their energies agreed within 0.13 meV per atom in nine of ten, but about one magnetic run in fifty ended in another state."}, "notes": ["A learned potential took the relaxation's first steps, and DFT finished it. No distortion of lower symmetry was looked for, except any that an order of spins or orbitals brings, so the crystal may be unstable against one.", "The values with spin–orbit coupling rest on a further run, with no atom moved and the spins started along c. All the others leave it out.", "The hull is built from a list of measured and predicted phases of these elements, in the same method. Most of those were relaxed by a learned potential and then loosely by DFT, which in a few left the potential's cell as it was.", "The energies of the metals with a U, and of O₂, F₂ and Cl₂, each have a shift that is fitted to measured formation enthalpies.", "A label such as O1 counts that element's sites, in the structure's order.", "The formation energy is relative to bcc Na, Ni's fitted energy, fcc Ir and O₂'s fitted energy.", "Our list of phases has no other structure of this formula, so none was compared.", "Its two gaps alone don't show whether spin–orbit coupling has inverted the bands.", "With spin–orbit coupling a gap in r²SCAN+U is usually too narrow, unless the bands are inverted, so it needn't be nearer the real one than the gap without.", "The magnetic orders were compared without spin–orbit coupling, which is strong on Ir, and can change which is lowest.", "r²SCAN+U can choose the wrong magnetic order, or give one to a crystal that really has none."], "caution": "Some of these results are doubtful; see the notes after them.", "structure": {"cell": {"a": 6.151, "b": 6.295, "c": 8.632}, "sites": [["Na", "4e", 0, 0.25, 0.6374], ["Ni", "4c", 0.25, 0.25, 0.25], ["Ir", "4a", 0, 0, 0], ["O", "8h", 0, 0.0407, 0.2206], ["O", "8i", 0.2041, 0.25, 0.003]], "relaxed_in": "r²SCAN+U (U = 2.4 eV on Ni)", "before_relaxation": {"source": "a calculated one from the Alexandria database", "space_group": "Imma", "cell": {"a": 6.21, "b": 6.347, "c": 8.789}, "sites": [["Na", "4e", 0, 0.25, 0.6376], ["Ni", "4c", 0.25, 0.25, 0.25], ["Ir", "4a", 0, 0, 0], ["O", "8h", 0, 0.0401, 0.22], ["O", "8i", 0.2045, 0.25, 0.0039]]}}, "values": {"formation_energy_eV_per_atom": -1.243, "energy_above_hull_meV_per_atom": 36, "band_gap_eV": 0.33, "gap_is_direct": false, "least_direct_gap_eV": 0.41, "density_g_per_cm3": 6.72, "volume_Å3_per_atom": 11.94, "magnetic_order": "ferrimagnetic", "kind_of_order_is_decided_in_this_method": true, "net_moment_μB_per_formula_unit": 0.0, "formation_energy_with_spin_orbit_eV_per_atom": -1.251, "band_gap_with_spin_orbit_eV": 0.15, "dimensions_of_bonding": 3, "is_polar": false, "nearest_neighbours_Å": {"Ir–O": 1.92, "Ni–O": 2.04, "Na–O": 2.19}, "neighbours": {"Na": "4 O (2 at 2.19 and 2 at 2.20 Å) [NaO₄ tetrahedron]", "Ni": "6 O (4 at 2.04 and 2 at 2.15 Å) [NiO₆ octahedron, angles 77 to 103°]", "Ir": "6 O (2 at 1.92 and 4 at 2.01 Å) [IrO₆ octahedron, angles 77 to 103°]", "O1": "1 Ir at 1.92 Å, 2 Ni at 2.04 Å and 1 Na at 2.20 Å", "O2": "2 Ir at 2.01 Å, 1 Ni at 2.15 Å and 1 Na at 2.19 Å"}, "shortest_distances_of_other_pairs_Å": {"Ni–Ni": 3.08, "Ni–Ir": 3.08, "Ir–Ir": 3.15, "Na–Ir": 3.5, "Na–Ni": 3.64, "Na–Na": 3.64}, "lowest_mixture_of_other_formulas": [{"formula": "Na3Ni2IrO6", "space_group": "C2/m", "share_of_atoms": 0.571, "formation_energy_eV_per_atom": -1.448, "structure_is_from": "Alexandria"}, {"formula": "NiIr2O6", "space_group": "P4_2/mnm", "share_of_atoms": 0.429, "formation_energy_eV_per_atom": -1.053, "structure_is_by_analogy": true}], "energy_above_that_mixture_meV_per_atom": 36}, "notes_on_the_results": {"notes": ["Through its 4 O, Na shares corners with 6 Ni and 6 Ir. Through its 6 O, Ni shares edges with 2 Ni and 4 Ir, and corners with 6 Na. Through its 6 O, Ir shares edges with 4 Ni and 2 Ir, and corners with 6 Na.", "Occupations of the d shells' natural orbitals, out of 1 for each spin, with U = 2.4 eV on Ni: Ni, majority 1.00 × 3, 0.99, 0.94 and minority 1.00 × 2, 0.99, 0.19, 0.14.", "The electrons with a U may settle in several states, and this is the lowest that a search found in this cell.", "The band gap is indirect, from a point near k = (0.52, 0.44, 0.37) to the zone-boundary point k = (0, 0, 1). Both edges of the gap belong to the spin of the positive moments. The least direct gap within one spin lies at the zone-boundary point k = (0, 0, 1). Here k is in the reciprocal axes of the conventional cell.", "The crystal has moments on Ir, which has no U, and in our tests on such compounds the gap in r²SCAN+U was typically a third of HSE06's.", "That build's U acts on slightly different orbitals, and its runs started from the ground state's moments, but not from its filling of the orbitals. The two runs' gaps are 0.15 eV with the coupling and 0.35 eV without it. The gap with the coupling is given as it stands, so its difference from the ground state's own gap includes the change of PAW data.", "With spin–orbit coupling, Ir's spin density can point many ways within each atom, and r²SCAN has no unique form for that. The run with it takes the locally collinear form, which follows the spin's direction at each point. The gap and Ir's spin can depend strongly on that choice, and on the code. The projected form, which is the DFT code's default and takes only the spin along one axis, tends to give narrower gaps, and the multicollinear form wider ones. None is known to be the most accurate. We haven't tested this form's energies or densities of states against another code."]}, "run_times": {"relaxation_and_ground_state": ["The learned potential PET-OMat, first guess at the structure, which DFT may not use (14 atoms): 6 s on 4 vCPUs (AMD EPYC).", "r²SCAN+U single point, 10 runs (14 atoms): from 9 s (3×3×3 k-mesh, spin-polarised, light settings) to 28 s (180 k-points, spin-polarised, light settings) on 4 vCPUs (Intel Xeon), summing to 2.7 min.", "r²SCAN+U single point, 12 runs (spin-polarised): from 9 s (14 atoms, 180 k-points, light settings) to 33 s (14 atoms, 8×8×8 k-mesh) on 16 vCPUs (Intel Xeon), summing to 3.6 min.", "r²SCAN+U search for the lowest filling of the orbitals, 3 runs (14 atoms, 16 k-points, spin-polarised, light settings): 13 to 51 s each on 4 vCPUs (Intel Xeon), summing to 1.7 min.", "r²SCAN+U relaxation, 3 runs (14 atoms, spin-polarised): from 13 s (5×5×5 k-mesh, 5 steps) to 31 s (6×6×6 k-mesh, 8 steps) on 16 vCPUs (Intel Xeon), summing to 59 s.", "r²SCAN+U single point with band energies, 2 runs (14 atoms, 6×6×6 k-mesh, spin-polarised): 14 s (bands at 27 k-points) and 19 s (bands at 155 k-points) on 16 vCPUs (Intel Xeon).", "r²SCAN+U single point with band energies (14 atoms, 4×4×4 k-mesh, bands at 19 k-points, spin-polarised): 40 s on 4 vCPUs (Intel Xeon).", "r²SCAN+U+SOC single point with band energies (14 atoms, 4×4×4 k-mesh, bands at 19 k-points, with a search for the band edges over many further k-points): 4.1 min on 4 vCPUs (Intel Xeon).", "Together these used 2.0 vCPU-hours."]}}